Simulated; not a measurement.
{"formula": "CsAgCl2", "space_group": "P4/nmm", "property": "effective masses", "method": {"name": "r²SCAN+rVV10 without spin–orbit coupling or phonons, as the bare bands' conductivity masses, averaged over each edge's carriers at 300 K", "program": "The DFT code and BoltzTraP2 26.3.1", "known_error": "In our tests against HSE06 with spin–orbit coupling, r²SCAN's mean masses were 8% off for the electrons of 12 semiconductors and 13% off for the holes of nine, which were mostly too light."}, "notes": ["A carrier's mass is the harmonic mean over directions.", "The distance to the next band is the least at one k-point, among the states within 0.1 eV of the edge.", "Spin–orbit coupling splits a degenerate valence top, and can make the holes' density-of-states mass lighter.", "Values are capped at 50 mₑ. A heavier mass is only rough, and the interpolation's noise can make it far too light.", "The remaining notes are on the crystal's structure and ground state.", "r²SCAN+rVV10 puts Cu's and Ag's filled d levels too high, so such a compound's gap is typically 1 to 2 eV too narrow, and can close."], "values": {"electron_mass_mₑ": 0.37, "electron_masses_by_direction_mₑ": {"in the ab plane": 0.35, "along c": 0.41}, "electron_density_of_states_mass_mₑ": 0.37, "effective_density_of_conduction_states_at_300_K_per_cm3": 5.5e+18, "conduction_bottom_at": "Γ", "distance_to_the_next_conduction_band_eV": 0.76, "hole_mass_mₑ": 1.7, "hole_masses_by_direction_mₑ": {"in the ab plane": 1.1, "along c": "over 50"}, "hole_density_of_states_mass_mₑ": 6.1, "effective_density_of_valence_states_at_300_K_per_cm3": 3.8e+20, "valence_top_at": "M", "distance_to_the_next_valence_band_eV": 0.0}, "structure": {"origin_choice": 2, "cell": {"a": 5.001, "c": 9.742}, "sites": [["Cs", "2c", 0.25, 0.25, 0.2917], ["Ag", "2c", 0.25, 0.25, 0.8976], ["Cl", "2a", 0.75, 0.25, 0], ["Cl", "2c", 0.25, 0.25, 0.6408]], "relaxed_in": "r²SCAN+rVV10", "starting_structure": "a calculated one from the Materials Project"}, "ground_state": {"method": "r²SCAN+rVV10", "program": "dft", "energy_above_hull_meV_per_atom": 0, "magnetic_order": "none"}, "notes_on_the_results": {"notes": ["Holes, whose edge lies at M: 1.12 mₑ in the ab plane and over 990 along c, with a harmonic mean of 1.69. Their density-of-states mass, with all bands and valleys, is 6.14 mₑ. Two bands meet at the edge."]}, "run_times": {"this_property": ["r²SCAN+rVV10 single point with band energies, 2 runs (8 atoms, 75 k-points): 6 s (bands at 1 k-point) and 7 s (bands at 30 k-points) on 4 vCPUs (AMD EPYC).", "r²SCAN+rVV10 single point with band energies, 5 runs (8 atoms, 75 k-points): from 9 s (bands at 251 k-points) to 12 s (bands at 320 k-points) on 16 vCPUs (AMD EPYC), summing to 54 s.", "BoltzTraP2, band interpolation and Boltzmann transport (8 atoms, 3 bands, 629 irreducible k-points): 11 s on 4 vCPUs (Intel Xeon).", "Together these used 16 vCPU-minutes."]}}